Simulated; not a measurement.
{"molecule": "SiCl3(iPr-amd)", "what": "The cross section and rate for the ionisation of trichloro(N,N'-diisopropylacetamidinato)silane by electrons, with its polarisability, in the gas", "formula": "C8H17Cl3N2Si", "ligands": {"iPr-amd": "N,N'-diisopropylacetamidinato"}, "about": "Each species is calculated as one molecule in vacuum, in its lowest form found. Molecules are chosen to fill series, and some have never been made.", "series": ["The ions of Si(iPr-amd)X3, in the gas", "The ions of SiCl3X, in the gas"], "method": {"structure": "The lowest form found of the neutral, a singlet, from starts that the learned potential OrbMol-v2 proposed. It was relaxed in ωB97X-D3(BJ), in PySCF.", "cross_section": "The binary-encounter-Bethe (BEB) model of Kim and Rudd (Phys. Rev. A 50, 3954), a formula with no fitted constant, on the binding and kinetic energies of Hartree–Fock orbitals from PySCF 2.15.1. Those are in def2-TZVP. The level with the largest share (98%) of the orbital that ωB97X-D3(BJ)'s ion lacks is moved to ωB97M-V's vertical ionisation energy, as is any that lies above that, and the others keep Hartree–Fock's energies, which are often too deep. The rates depend strongly on those levels, so they're rougher than the peak. It's the total over all the ions that a collision gives, but leaves out excitation followed by autoionisation. Orbitals of like energies are listed together. Atoms beyond Ne have that basis uncontracted, and SBKJC core potentials, after Huo and Kim (Chem. Phys. Lett. 319, 576). Ionisation from those cores is left out.", "on_G₀W₀'s_levels": "The same sum, on ωB97X-D3(BJ)'s orbitals in that basis, with their binding energies from PySCF's G₀W₀ (density-fitted, by analytic continuation), and with no level moved. Each estimates a band of the photoelectron spectrum, without spin–orbit coupling, though beyond about 20 eV a real band often breaks up into satellites. Levels that DFT puts deeper than 40 eV only keep DFT's energies, and are marked so. A level's make-up is Löwdin's, in the free atoms' orbitals.", "dipole_and_polarisability": "ωB97M-V without its VV10 term, in PySCF, with all electrons in x2c-TZVPPall and diffuse functions. The polarisability is the electronic part alone, from the dipole in small static fields."}, "checks_against_measurements": ["On 13 measured peak cross sections of main-group molecules (etchants, CO2 and halides of Si, Ga, Ge and Sn), BEB on Hartree–Fock's levels is off by a mean of 1.54 Å² (20.6%), and it misses the limits that were set beforehand (20% in values, 50% in their differences, and 85% of those with the right sign). Its mean signed error is -9.8%, and its largest is 3.71 Å². Its differences between related molecules are 38% off, and 10 of the 11 that are clearly not zero have the right sign. On those 13, BEB on G₀W₀'s levels is off by 22.7%, and misses the limits too. On 7 more (alcohols, oxides of nitrogen and C2H2), which are too few to judge, the two are off by 12.5% and 20.6%, or 16.1% and 19.5% with a rough value for SiMe4.", "The rates, and the cross sections away from the peak, aren't checked.", "On 240 measured photoelectron bands up to 20 eV, of 50 small closed-shell molecules with no metal (matched in order), G₀W₀ is off by a mean of 0.24 eV (1.6%) and at most 1.0 eV, which passes the limit of 3% that was set beforehand. On 58 measured first bands of closed shells, many with heavy atoms, G₀W₀ is off by a mean of 0.15 eV (1.3%) and at most 0.5 eV, which passes the limit of 3% that was set beforehand. Radicals' aren't checked.", "On 16 measured polarisabilities (of hydrides, halides, three metallocenes and OsO4), ωB97M-V is off by a mean of 0.31 Å³ (3.6%), which passes the limit of 6% that was set beforehand, as do its trends. It had no case like this one, so this counts as unchecked."], "vertical_ionisation_energy_eV": {"ωB97M-V": 8.67, "PBE0-D3(BJ)": 8.45, "r²SCAN-D4": 8.29, "B2GP-PLYP-D3(BJ)": 8.71}, "Hartree–Fock_orbitals_[binding_eV,kinetic_eV,electrons]": [[10.0, 46.3, 2, "moved to the ionisation energy"], [11.1, 26.7, 4], [11.8, 32.1, 2], [11.9, 25.3, 2], [12.2, 29.0, 2], [12.6, 28.4, 4], [13.3, 30.4, 4], [13.7, 31.3, 4], [14.1, 28.8, 2], [14.2, 33.8, 2], [14.7, 28.8, 4], [15.0, 27.5, 6], [15.7, 29.4, 2], [16.2, 28.7, 4], [16.7, 28.2, 4], [17.2, 25.4, 2], [17.5, 28.4, 2], [18.1, 28.1, 2], [18.3, 35.5, 2], [19.5, 30.3, 2], [21.1, 33.9, 2], [21.8, 38.7, 2], [23.8, 39.4, 2], [25.7, 35.0, 4], [27.9, 41.5, 2], [28.3, 34.4, 2], [28.4, 17.1, 2], [29.1, 14.6, 2], [29.6, 37.5, 2], [30.0, 13.6, 2], [32.7, 48.0, 2], [36.4, 47.5, 2], [306.5, 435.9, 16], [423.9, 601.8, 4]], "BEB_cross_section_Å²": {"10 eV": 0.196, "12 eV": 0.728, "15 eV": 3.53, "20 eV": 11.0, "30 eV": 22.5, "50 eV": 32.4, "70 eV": 34.7, "100 eV": 33.9, "200 eV": 26.9, "500 eV": 15.7, "1000 eV": 9.5}, "its_peak": {"eV": 76, "Å²": 34.7}, "BEB_rate_coefficient_for_Maxwellian_electrons_m³_per_s": {"kT = 2 eV": {"value": 6e-16, "with_the_methods'_highest_and_lowest_ionisation_energies": [6e-16, 6.7e-16]}, "kT = 3 eV": {"value": 5.4e-15, "with_the_methods'_highest_and_lowest_ionisation_energies": [5.4e-15, 5.7e-15]}, "kT = 5 eV": {"value": 3.9e-14, "with_the_methods'_highest_and_lowest_ionisation_energies": [3.9e-14, 4e-14]}, "kT = 10 eV": {"value": 2.2e-13, "with_the_methods'_highest_and_lowest_ionisation_energies": [2.2e-13, 2.2e-13]}}, "on_G₀W₀'s_levels": {"G₀W₀_levels_[binding_eV,kinetic_eV,electrons,make-up]": [[9.0, 48.2, 2, "75% N 2p"], [10.3, 27.3, 4, "92% Cl 3p"], [10.8, 32.9, 2, "63% Cl 3p"], [11.1, 25.5, 2, "92% Cl 3p"], [11.3, 29.9, 2, "78% Cl 3p"], [11.7, 29.0, 4, "66% Cl 3p"], [12.3, 30.8, 4, "45% C 2p, 26% Cl 3p"], [12.8, 32.2, 4, "55% C 2p, 29% H 1s"], [13.1, 29.8, 2, "36% C 2p, 27% Cl 3p"], [13.2, 34.0, 2, "37% C 2p, 20% H 1s"], [13.5, 28.9, 2, "30% C 2p, 30% Cl 3p"], [13.8, 30.1, 2, "47% C 2p, 29% H 1s"], [14.0, 25.8, 2, "39% Cl 3p, 27% C 2p"], [14.1, 28.7, 4, "56% C 2p, 35% H 1s"], [14.5, 30.0, 2, "53% C 2p, 23% H 1s"], [15.0, 29.0, 4, "54% C 2p, 26% H 1s"], [15.5, 29.0, 4, "62% C 2p, 26% H 1s"], [16.0, 27.5, 4, "44% C 2p, 20% Cl 3p"], [16.4, 29.2, 2, "52% C 2p, 21% N 2p"], [16.6, 35.1, 2, "52% C 2p"], [17.7, 30.3, 2, "49% C 2p, 20% N 2p"], [18.8, 33.5, 2, "27% N 2p, 20% C 2p"], [19.5, 39.5, 2, "30% C 2p, 25% C 2s"], [21.0, 40.2, 2, "27% C 2s, 24% N 2p"], [22.7, 35.8, 4, "48% C 2s, 32% H 1s"], [24.0, 22.2, 2, "60% Cl 3s"], [24.1, 43.1, 2, "40% C 2s, 20% C 2p"], [24.3, 30.0, 2, "30% C 2s, 29% Cl 3s"], [24.4, 14.8, 2, "84% Cl 3s"], [25.2, 13.6, 2, "71% Cl 3s"], [25.6, 38.5, 2, "58% C 2s"], [27.6, 48.2, 2, "39% N 2s, 25% C 2s"], [30.6, 47.9, 2, "41% N 2s, 29% C 2s"], [280.5, 435.5, 16, "99% C 1s", "DFT's"], [392.7, 601.3, 4, "100% N 1s", "DFT's"]], "BEB_cross_section_Å²": {"10 eV": 0.134, "12 eV": 1.21, "15 eV": 5.31, "20 eV": 14.3, "30 eV": 27.3, "50 eV": 37.7, "70 eV": 39.7, "100 eV": 38.4, "200 eV": 30.0, "500 eV": 17.4, "1000 eV": 10.5}, "its_peak": {"eV": 72, "Å²": 39.7}, "BEB_rate_coefficient_for_Maxwellian_electrons_m³_per_s": {"kT = 2 eV": 8.4e-16, "kT = 3 eV": 7.3e-15, "kT = 5 eV": 5.1e-14, "kT = 10 eV": 2.7e-13}, "agreement": "Its first level, at 8.97 eV, is 4% above ωB97M-V's vertical ionisation energy. Its peak is 14% above that on Hartree–Fock's levels, and its rate at kT = 3 eV is 36% above theirs."}, "in_ωB97M-V": {"dipole_moment_D": 7.08, "mean_polarisability_Å³": 26.2}, "atoms_in_ωB97X-D3(BJ)_Å": "Si 0.000 0.000 0.000; Cl 2.020 0.100 0.447; Cl -0.569 1.622 1.242; Cl -1.072 -1.446 1.016; C -1.173 2.584 -3.040; C -1.606 1.762 -1.824; C -3.053 1.274 -1.910; N -0.686 0.666 -1.518; C -0.304 -0.376 -2.299; C -0.543 -0.521 -3.767; N 0.337 -1.201 -1.525; C 1.086 -2.386 -1.932; C 2.436 -1.991 -2.538; C 1.250 -3.331 -0.745; H -0.108 2.853 -2.968; H -1.757 3.516 -3.079; H -1.340 2.057 -3.992; H -1.530 2.417 -0.947; H -3.207 0.591 -2.761; H -3.739 2.126 -2.035; H -3.329 0.740 -0.988; H -1.576 -0.255 -4.022; H 0.128 0.158 -4.313; H -0.342 -1.549 -4.093; H 0.494 -2.909 -2.704; H 2.981 -2.886 -2.875; H 2.306 -1.324 -3.405; H 3.049 -1.466 -1.791; H 1.813 -4.224 -1.057; H 0.275 -3.648 -0.352; H 1.804 -2.838 0.068", "run_times": ["ωB97X-D3(BJ) relaxations of a neutral species, with its vibrations, and its single points in four functionals and with spin–orbit coupling, and its ions at that structure, its Hartree–Fock orbitals and its dipole in small fields, in PySCF (31 atoms): 3,820 s on 16 vCPUs (AMD EPYC).", "ωB97X-D3(BJ) single points of a neutral and its cation, with the neutral's Hartree–Fock orbitals and G0W0 levels, in PySCF (31 atoms): 806 s on 32 vCPUs (AMD EPYC)."]}